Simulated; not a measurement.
{"step": "Si–H + H₂O → Si–OH + H₂", "site": "a dangling bond on Si, backed by two Si and one Ge (a centre of the Pb family)", "place": "0.9 Å into the Si₀.₇₅Ge₀.₂₅ from interface 1, strained Si₀.₇₅Ge₀.₂₅(001) under SiO₂", "stack": "SiO₂ on strained Si₀.₇₅Ge₀.₂₅(001)", "series": ["a molecule that takes the H off one passivated site (at H106, a dangling bond on Si, backed by two Si and one Ge (a centre of the Pb family)) in a stack of SiO₂ on strained Si₀.₇₅Ge₀.₂₅(001), by the molecule", "water at one passivated site (at H106, a dangling bond on Si, backed by two Si and one Ge (a centre of the Pb family)) in a stack of SiO₂ on strained Si₀.₇₅Ge₀.₂₅(001), by the passivant", "the step X–H + H₂O → X–OH + H₂ (X is the site's own atom), at the dangling bonds in a stack of SiO₂ on strained Si₀.₇₅Ge₀.₂₅(001)", "X–H + H₂O → X–OH + H₂ (X is the site's own atom), at the dangling bond that H106 leaves in a stack of SiO₂ on Si(001) (model 3), and in stacks of the same bonding, by the channel's share of Ge"], "model": "The clean cell has 208 atoms and is 10.9 × 10.9 Å in the plane. It repeats 18 Å of Si₀.₇₅Ge₀.₂₅ and 12 Å of amorphous SiO₂, with no vacuum. In the plane the Si₀.₇₅Ge₀.₂₅ has r²SCAN's lattice constant of Si (a = 5.444 Å). The alloy is ordered, but its atoms that bond to the film's anions are all Si, and so are those that bear H. Its band edges are those of a 16-atom cell of another order, which in r²SCAN lay within 0.06 eV (about 10% of the gap) of the mean of six random 64-atom ones. The film is one small, fully bonded network of about 2.2 g/cm³, which stands in for the glass. The channel's atoms with one, two and three bonds to O number 2, 5 and 2 at interface 1, and 2, 5 and 0 at interface 2. The cell has the bonds of a model of SiO₂ on Si(001). That is one of 48 networks that were annealed by switching bonds under a model of springs, with six H atoms on chosen sorts of site. The learned potential PET-MAD relaxed the lowest, and r²SCAN chose among eight for a low energy, a clean gap, a small field in the channel and a usual density. The cell was aged until 47 anneals and pushes with PET-MAD proposed nothing that r²SCAN put 0.01 eV lower. r²SCAN then relaxed its atoms and its period. A real interface has many local structures, and this is only one. The disorder of so small a cell leaves a built-in field of about 0.5 V/nm in the film, in HSE06, which shifts its levels with depth. The alloy's order has two planes of pure Si and two of half Ge in turn, which a trend with depth will follow. The three planes beside interface 2 have no Ge.", "method": "Plane-wave PAW DFT in our DFT code, with waves that fade out about a cutoff of 510 eV and end at 561, the one k-point (¼, ¼, ¼) and 0.01 eV of Gaussian smearing. A model of springs sketched routes for this step, with its possible partners and the sides from which they meet. A learned potential followed those, and proposed 3 routes. The meta-GGA r²SCAN took a single point at each one's top, and relaxed the ends of each, with all atoms free in a fixed lattice. It ran a climbing-image nudged elastic band of five inner images on 3 of them, and the one with about the lowest top is given, with a preference for the named bonds and for low ends. The screened hybrid HSE06 then relaxed that route's ends and band again. The values in the double range-separated hybrid HISS are single points on HSE06's structures. The values in r²SCAN+rVV10 and the GGA RPBE are single points on r²SCAN's structures. The periodic images of each stage's fitted dipole are removed by this study's own model of layered dielectrics. Every functional's start, top and end were solved with a search for lower electronic states. This is one step at one site of one model, and another mechanism can be lower. The energies have no vibrations, tunnelling or temperature.", "known_errors": "Against 10 measured activation energies of H₂'s reaction with dangling bonds and of the H's loss, with zero-point terms, HSE06 was 0.35 eV off on average (16% of their size). That missed our marks, but beat predicting no change between like cases. The others' mean misses were: HISS 0.36 eV (17%), r²SCAN 0.39 eV (18%). At the Si and Ge of a channel, its barriers counted from H₂ in the gas were on average 0.33 eV too low (21%), and its energies to free an H atom 0.48 eV too high (18%). Some of the measured barriers count from H₂ dissolved in the oxide, which could move that first error by 0.1 eV (6%) either way. Those are all in Si, SiGe, SiC or SiO₂, and no other material's, passivant's or step's energy was checked. In 162 cases drawn at random, a wider search from another seed found a top over 0.1 eV lower in r²SCAN for 11, by up to 1.05 eV (65% of its barrier). In 124 cases, VASP's r²SCAN barrier on the same structures differed by 0.01 eV on average (0.9%).", "notes": ["In HSE06 and r²SCAN the program warned that an end may lie above its minimum, which would make the barrier from it too low.", "In r²SCAN another route's start, with the reactants placed otherwise, lies 0.27 eV under this one's, so the barrier from there is that much higher."], "conventions": "The reaction energy is the end's less the start's. Each is this route's own local minimum, with the reactants or the products side by side, and their lowest form can lie well under it. Atoms keep their numbers in the clean stack, but for added ones and the site's own H, which follow those, and z runs across the layers. Each near atom is given in one periodic image, so a bond may cross the cell's edge. An IAO charge is an atom's charge in our DFT code's intrinsic atomic orbitals.", "bonds_in_HSE06": {"broken": ["Si100–H209", "O210–H212"], "formed": ["Si100–O210", "H209–H212"]}, "barrier_eV": {"HSE06": 1.42, "HISS": 1.6, "r²SCAN": 1.39, "r²SCAN+rVV10": 1.39, "RPBE": 1.26}, "reverse_barrier_eV": {"HSE06": 1.79, "HISS": 1.97, "r²SCAN": 1.81, "r²SCAN+rVV10": 1.8, "RPBE": 1.72}, "reaction_energy_eV": {"HSE06": -0.37, "HISS": -0.37, "r²SCAN": -0.42, "r²SCAN+rVV10": -0.41, "RPBE": -0.47}, "eV over the neutral passivated site alone and H₂O in the gas": {"start": {"HSE06": 0.23, "HISS": 0.17, "r²SCAN": -0.01, "r²SCAN+rVV10": -0.22, "RPBE": 0.67}, "top": {"HSE06": 1.65, "HISS": 1.77, "r²SCAN": 1.38, "r²SCAN+rVV10": 1.17, "RPBE": 1.93}, "end": {"HSE06": -0.14, "HISS": -0.21, "r²SCAN": -0.43, "r²SCAN+rVV10": -0.63, "RPBE": 0.2}}, "agreement_of_the_functionals": {"spread_of_the_barrier": "0.34 eV, or 24% of HSE06's barrier", "all_give_the_reaction_energy_one_sign": true}, "paths": {"HSE06": {"distance_along_it_angstrom": [0.0, 1.78, 3.56, 5.0, 6.73, 7.64, 9.02], "uncorrected_energy_eV": [0.0, 0.38, 1.43, -0.08, -0.35, -0.38, -0.36], "lengths_angstrom": {"Si100–H209": [1.48, 1.49, 1.75, 2.84, 3.29, 3.26, 3.21], "Si100–O210": [3.16, 2.62, 1.83, 1.66, 1.65, 1.64, 1.65], "H209–H212": [2.58, 1.94, 1.07, 0.74, 0.74, 0.74, 0.75], "O210–H212": [0.97, 0.96, 1.18, 2.16, 2.29, 2.5, 2.75]}}, "r²SCAN": {"distance_along_it_angstrom": [0.0, 1.68, 3.55, 5.37, 6.97, 7.24, 8.62], "uncorrected_energy_eV": [0.0, 0.37, 1.39, -0.2, -0.43, -0.43, -0.42], "lengths_angstrom": {"Si100–H209": [1.48, 1.49, 1.75, 3.02, 3.28, 3.28, 3.18], "Si100–O210": [3.21, 2.7, 1.85, 1.66, 1.65, 1.65, 1.65], "H209–H212": [2.61, 2.0, 1.08, 0.74, 0.74, 0.74, 0.74], "O210–H212": [0.97, 0.96, 1.18, 2.21, 2.33, 2.35, 2.73]}}}, "hydrogen's_vibrations_in_r²SCAN": {"moving_atoms_with_all_others_held": ["H209", "H212"], "harmonic_modes_per_cm": {"start": [543, 566, 690, 1254, 2168, 3504], "top": ["1271i", 441, 926, 1226, 1721, 1792], "end": [226, 415, 428, 490, 551, 4374]}, "zero_point_energy_to_add_eV": {"barrier": {"H": -0.162, "D": -0.115}, "reverse_barrier": {"H": -0.023, "D": -0.017}, "reaction_energy": {"H": -0.139, "D": -0.098}}}, "rates": {"about": "Estimates as (kT/h) exp(−barrier/kT), with any zero-point term above, and with no entropy or tunnelling. They are for atoms that already lie as at that end, so the supply of a reactant isn't in them. A barrier under 0.15 eV has none, nor has a path with no top between its ends, or an end that is held or that lies over a dip. The isotope ratio is from the harmonic partition functions of the modes above. An error of 0.1 eV is a factor of 18 at 125 °C, and of 6 at 400 °C.", "forward at 125 °C": {"log10_per_second": {"HSE06": -3.0, "HISS": -5.3, "r²SCAN": -2.6, "r²SCAN+rVV10": -2.6, "RPBE": -1.0}, "spread_in_decades": 4.3, "rate_over_that_with_D_for_every_moving_H": 4.5}, "forward at 400 °C": {"log10_per_second": {"HSE06": 3.7, "HISS": 2.4, "r²SCAN": 4.0, "r²SCAN+rVV10": 4.0, "RPBE": 4.9}, "spread_in_decades": 2.5, "rate_over_that_with_D_for_every_moving_H": 2.6}, "reverse at 125 °C": {"log10_per_second": {"HSE06": -9.4, "HISS": -11.7, "r²SCAN": -9.7, "r²SCAN+rVV10": -9.6, "RPBE": -8.6}, "spread_in_decades": 3.1, "rate_over_that_with_D_for_every_moving_H": 2.2}, "reverse at 400 °C": {"log10_per_second": {"HSE06": -0.1, "HISS": -1.4, "r²SCAN": -0.2, "r²SCAN+rVV10": -0.2, "RPBE": 0.4}, "spread_in_decades": 1.8, "rate_over_that_with_D_for_every_moving_H": 2.1}}, "electrons_in_HSE06": {"gap of Si₀.₇₅Ge₀.₂₅, eV": 0.91, "start": {"iao_charges": {"H209": -0.07, "O210": -0.79, "H211": 0.38, "H212": 0.38, "Si100": 0.08}}, "top": {"iao_charges": {"H209": -0.21, "O210": -0.73, "H211": 0.41, "H212": 0.3, "Si100": 0.4}}, "end": {"iao_charges": {"H209": 0.0, "O210": -0.82, "H211": 0.4, "H212": 0.01, "Si100": 0.54}}}, "ends_in_HSE06": {"start": [{"atom": "H209", "bonds_angstrom": {"Si100": 1.481}}, {"atom": "O210", "bonds_angstrom": {"H211": 0.957, "H212": 0.966}, "bond_angles_degrees": [105.3]}, {"atom": "H211", "bonds_angstrom": {"O210": 0.957}}, {"atom": "H212", "bonds_angstrom": {"O210": 0.966}}, {"atom": "Si100", "bonds_angstrom": {"H209": 1.481, "Si92": 2.311, "Si105": 2.312, "Ge93": 2.405}, "bond_angles_degrees": [99.3, 104.0, 112.2, 112.8, 113.0, 115.8]}], "end": [{"atom": "H209", "bonds_angstrom": {"H212": 0.746}}, {"atom": "O210", "bonds_angstrom": {"H211": 0.958, "Si100": 1.648}, "bond_angles_degrees": [117.3]}, {"atom": "H211", "bonds_angstrom": {"O210": 0.958}}, {"atom": "H212", "bonds_angstrom": {"H209": 0.746}}, {"atom": "Si100", "bonds_angstrom": {"O210": 1.648, "Si105": 2.315, "Si92": 2.33, "Ge93": 2.394}, "bond_angles_degrees": [100.7, 105.1, 111.2, 112.0, 112.2, 114.6]}]}, "near_atoms_in_HSE06_angstrom": {"start": {"H212": [0.72, 2.4, -0.1], "H209": [0.17, -0.02, -0.79], "O210": [1.49, 1.9, 0.19], "H211": [1.18, 1.35, 0.9], "Si100": [1.26, -0.82, -1.4], "O107": [-1.63, 1.43, -2.17], "O197": [-2.36, 1.8, 0.3], "O192": [-1.93, 0.41, 2.45], "Si105": [2.65, -1.81, 0.16], "Si97": [-1.95, 2.57, -1.07], "O172": [2.01, 1.23, 2.75], "O108": [-0.45, 3.24, -1.09], "O174": [3.21, -0.52, 1.04], "Si92": [0.16, -2.26, -2.83], "O190": [-1.57, -3.15, -0.1], "O200": [2.09, -2.85, 1.31], "Ge93": [2.88, 0.54, -2.55], "Si135": [3.01, -0.02, 2.57], "O204": [-2.48, -2.22, 2.14], "Si131": [-2.92, -2.69, 0.65], "Si134": [-2.57, -0.93, 3.11], "O206": [2.34, -1.25, 3.38], "Si90": [0.34, 3.53, -2.57], "Si117": [1.93, -2.76, 2.92], "O157": [0.61, 3.43, 2.81], "O183": [0.41, -3.14, 3.28], "Si127": [2.08, 2.83, 3.04], "O171": [4.26, 2.61, -0.08], "O145": [-1.81, -1.22, 4.49], "O203": [2.39, 4.56, -0.13], "Si101": [4.64, 1.68, -1.36], "O188": [3.19, 3.55, 2.12], "Si123": [3.66, 3.92, 0.63], "Si98": [1.56, 5.13, -1.41]}, "top, those over 0.1 Å from the start": {"H212": [0.0, 0.0, 0.0], "H209": [-0.24, -1.01, -0.27], "O210": [0.79, 0.81, -0.34], "H211": [1.39, 1.12, 0.36], "Si100": [1.22, -0.75, -1.21], "O172": [2.02, 1.33, 2.44], "O174": [3.31, -0.53, 1.0], "Si92": [0.16, -2.17, -2.76], "Si135": [3.01, 0.05, 2.48], "O206": [2.27, -1.13, 3.32], "O171": [4.13, 2.53, -0.05], "O188": [3.17, 3.67, 2.1]}, "end, those over 0.1 Å from the start": {"H212": [0.1, -0.65, 1.89], "H209": [-0.01, -1.28, 1.5], "O210": [0.35, 0.34, -0.66], "H211": [0.03, 0.14, 0.22], "O107": [-1.68, 1.52, -2.24], "O172": [1.96, 1.28, 2.57], "O171": [4.15, 2.55, -0.07], "O145": [-1.9, -1.18, 4.5]}}, "other_routes_in_r²SCAN": ["Its top lies 0.06 eV over the given one's.", "Its top lies 0.07 eV over the given one's."], "run_times": ["r²SCAN relaxation in our DFT code (208 atoms): 37 s on 16 vCPUs (AMD EPYC).", "r²SCAN single point with a search for lower states in our DFT code, 4 runs (208 to 211 atoms): 97 to 250 s each on 16 vCPUs (AMD EPYC, AMD EPYC 9755, Intel Xeon, Intel Xeon Platinum 8488C).", "sketches of the reaction's routes from a model of springs: 6 s on 2 vCPUs (AMD EPYC).", "searches for saddles and their ends with a learned potential, and not DFT (211 atoms): 12 s on one shared H100.", "r²SCAN single point in our DFT code, 3 runs (211 atoms): 42 to 71 s each on 16 vCPUs (Intel Xeon 6975P-C, Intel Xeon Platinum 8488C).", "r²SCAN relaxation of a reaction's end in our DFT code, 6 runs (211 atoms): 66 to 194 s each on 16 vCPUs (AMD EPYC, Intel Xeon).", "r²SCAN elastic band in our DFT code, 3 runs (211 atoms): 711 to 1,430 s each on 16 vCPUs (AMD EPYC, Intel Xeon).", "HSE06 relaxation in our DFT code (208 atoms): 221 s on 16 vCPUs (AMD EPYC).", "HSE06 single point with a search for lower states in our DFT code, 4 runs (208 to 211 atoms): 29 to 34 s each on one H100.", "HSE06 relaxation of a reaction's end in our DFT code, 2 runs (211 atoms): 380 to 839 s each on 16 vCPUs (Intel Xeon).", "HSE06 elastic band in our DFT code (211 atoms): 2,375 s on 32 vCPUs (AMD EPYC).", "HISS single point with a search for lower states in our DFT code, 3 runs (211 atoms): 44 to 45 s each on one H100.", "HISS single point with a search for lower states in our DFT code (208 atoms): 58 s on one H200.", "RPBE single point with a search for lower states in our DFT code, 4 runs (208 to 211 atoms): 51 to 157 s each on 16 vCPUs (AMD EPYC, Intel Xeon, Intel Xeon 6975P-C).", "r²SCAN+rVV10 single point with a search for lower states in our DFT code, 4 runs (208 to 211 atoms): 75 to 214 s each on 16 vCPUs (AMD EPYC, AMD EPYC 9755, Intel Xeon).", "r²SCAN displacements of hydrogen in our DFT code, 3 runs (211 atoms): 289 to 726 s each on 16 vCPUs (Intel Xeon)."]}